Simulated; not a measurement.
{"formula": "CeAcN2I", "space_group": "P2_1/m", "property": "refractive index and optical absorption", "method": {"name": "r²SCAN+rVV10 by independent particles, moved to HSE06's gap, without excitons, local fields, phonons or spin–orbit coupling", "program": "dft", "known_error": "In our tests on 54 crystals with direct gaps over 1.2 eV, it missed the refractive index measured below the gap by 3% on average, while Abbe numbers were about a quarter too high, and absorption near the edge was often only half the measured."}, "notes": ["If p, d or f levels of I form a band edge, spin–orbit coupling mixes them, which can brighten a weak or forbidden transition, though not one that parity forbids, and can shrink the spread between polarisations. r²SCAN+rVV10 misplaces the f levels of Ce, so the transitions from or to them are unreliable.", "The onsets share the error of HSE06's gap. In our three tests on gaps that end in an empty f level, HSE06 without spin–orbit coupling lay 0 to 1.1 eV above the measured optical gap.", "Coordinates of k are in the reciprocal axes of the conventional cell.", "The remaining notes are on the crystal's structure and ground state.", "The gap in r²SCAN+rVV10 is typically 20 to 30% too narrow, by our tests."], "caution": "Some of these results are doubtful; see the notes after them.", "values": {"refractive_index_at_long_wavelengths": 2.38, "electronic_permittivity": 5.64, "refractive_index_at_589_nm": 2.54, "refractive_index_at_589_nm_by_polarisation": {"nearly perpendicular to the bc plane": 2.38, "along b": 2.6, "at 6° from c": 2.63}, "birefringence_at_long_wavelengths": 0.196, "birefringence_at_589_nm": 0.244, "abbe_number": 8.6, "onset_of_direct_absorption_at_1_per_μm_eV": 2.82, "onset_above_band_gap_eV": 0.22, "onset_of_direct_absorption_at_10_per_μm_eV": 3.01, "direct_absorption_at_589_nm_per_μm": 0, "efficiency_of_an_ideal_solar_cell_0.5_μm_thick_by_direct_absorption_percent": 6.5}, "structure": {"cell": {"a": 7.55, "b": 4.295, "c": 8.307, "beta": 106.72}, "sites": [["Ce", "2e", 0.1305, 0.25, 0.4072], ["Ac", "2e", 0.169, 0.25, 0.9221], ["N", "2e", 0.9874, 0.25, 0.6075], ["N", "2e", 0.9971, 0.25, 0.1406], ["I", "2e", 0.5438, 0.25, 0.7401]], "relaxed_in": "r²SCAN+rVV10", "starting_structure": "a calculated one from the Alexandria database"}, "ground_state": {"method": "r²SCAN+rVV10", "program": "dft", "energy_above_hull_meV_per_atom": 0, "magnetic_order": "none"}, "notes_on_the_results": {"notes": ["Every transition is moved up by 1.19 eV, which makes the least direct gap 2.76 eV, as in HSE06. The band gap in HSE06 is 2.60 eV, and without phonons nothing is absorbed between the two.", "The transition across r²SCAN+rVV10's least direct gap, at a point near k = (0.36, 0.34, 0.31), is weak: its Kane energy 2|p|²/m is 0.02 eV, as a mean over polarisations. No transition at that point up to 3.0 eV higher has a mean Kane energy of 1 eV.", "Some polarisation reaches 1 per μm at 2.76 eV, and at 2.88 eV all of them do, a spread of 0.12 eV. The first polarisation lies at 14° from c and the last nearly perpendicular to the bc plane, 85° apart.", "Up to 10 eV, the mean ε₂, smoothed by 0.1 eV, has peaks of 3.8 at 3.3 eV, 4.0 at 4.6 eV and 8.0 at 7.4 eV.", "Sunlight (AM1.5G) offers 5.0 mA/cm² above the band gap of 2.60 eV, of which a film 500 nm thick on a mirror, with no reflection at its front, absorbs 3.1 by direct transitions. With only the radiative loss of a perfect absorber with that gap, a film's efficiency would be 6.5%.", "Spin–orbit coupling, which is left out, narrows the least direct gap by 0.06 eV, and may move the onsets by as much. The Abbe number would be lower, with the edge so near to blue light."]}, "run_times": {"this_property": ["HSE06 single point with band energies (10 atoms, 72 k-points, bands at 7 k-points): 5.0 min on 32 vCPUs (Intel Xeon).", "r²SCAN+rVV10 single point with independent-particle optics, 2 runs (10 atoms, 72 k-points): 72 s (1 k-point for the optics, 67 empty bands) and 11 min (96 empty bands, k·p interpolation between the k-points) on 4 vCPUs (Intel Xeon).", "Together these used 3.5 vCPU-hours."]}}